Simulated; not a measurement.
{"formula": "Y2TiNbSi2", "space_group": "P-4m2", "property": "orbital make-up of the electronic states", "method": {"name": "r²SCAN, with Löwdin's projections of the states", "program": "our DFT code", "known_error": "In our tests on 61 crystals, our DFT code and VASP agreed within 0.05 eV on a centre and 1 point on a share nine times in ten, but another choice of orbitals often changes a share by 10 to 60% of itself, and typically moves a centre by 0.1 eV, or by 0.3 for an early metal's d and 0.7 for a metal's p."}, "notes": ["Our DFT code projects the states on free atoms' orbitals, made orthogonal by Löwdin's method, and our own script averages over energy, so counts and shares are approximate.", "A shell's centre is the mean energy of the middle 80% of its filled states, over all its element's atoms, and its marks are the means around their 10% and 90% points. Its count includes its share of the bonds, so a formally empty shell has one too.", "Energies are from the Fermi level, and states are counted down to −17 eV. A shell may have gaps between its marks, so its centre is a mean and needn't be a level. Weight in a distant band can pull a mark far out, and the centre too.", "Densities of states are of both spins, and are converged to about 5%, except beside narrow peaks and in dips. Those at the Fermi level are averaged over about 0.1 eV, so beside a steep edge they take in its tail.", "The rest of the states lies in shells that aren't named, such as most elements' outer s, or in no orbital, as between the atoms. Most metals' empty p shells aren't projected on, so their neighbours' counts and shares take in part of that weight.", "The d shell of Y is wide enough to take in part of the neighbours' states, so its weight in the filled states and at the Fermi level can be too high.", "The remaining notes are on the crystal's structure and ground state.", "r²SCAN can give a metal moments that are too large, or that the real one lacks, and can choose the wrong order."], "values": {"filled_shells": {"Y 4d": {"electrons_per_atom": 2.1, "centre_eV": -1.75, "lower_mark_eV": -5.8, "upper_mark_eV": -0.3}, "Ti 3d": {"electrons_per_atom": 2.8, "centre_eV": -1.25, "lower_mark_eV": -3.8, "upper_mark_eV": -0.3}, "Nb 4d": {"electrons_per_atom": 4.4, "centre_eV": -1.63, "lower_mark_eV": -4.4, "upper_mark_eV": -0.4}, "Si 3p": {"electrons_per_atom": 3.2, "centre_eV": -2.33, "lower_mark_eV": -3.8, "upper_mark_eV": -0.8}}, "states_at_the_fermi_level_per_eV_per_atom": 0.52, "mean_states_per_eV_per_atom_in_ranges_from_the_fermi_level": {"−1.5 to 0 eV": 0.88, "−0.3 to 0 eV": 0.72, "0 to 0.3 eV": 0.49, "0 to 1.5 eV": 0.56}, "shares_at_the_fermi_level_percent": {"Y 4d": 33, "Ti 3d": 28, "Nb 4d": 25, "Si 3p": 7, "the rest": 6}, "states_at_the_fermi_level_per_eV_per_atom_of_its_element": {"Y 4d": 0.53, "Ti 3d": 0.87, "Nb 4d": 0.8, "Si 3p": 0.11}}, "structure": {"cell": {"a": 4.004, "c": 7.738}, "sites": [["Y", "2g", 0, 0.5, 0.3481], ["Ti", "1a", 0, 0, 0], ["Nb", "1b", 0.5, 0.5, 0], ["Si", "2g", 0, 0.5, 0.764]], "relaxed_in": "r²SCAN", "starting_structure": "a calculated one from the Open Quantum Materials Database"}, "ground_state": {"method": "r²SCAN", "program": "our DFT code", "energy_above_hull_meV_per_atom": 8, "magnetic_order": "antiferromagnetic"}, "notes_on_the_results": {"notes": ["Within 1.5 eV of the Fermi level the density of states, per eV and atom and averaged over about 0.1 eV, is highest (1.54) at −0.85 eV. It stays above half of that from −1.03 to −0.23 eV. Within 1.5 eV of the Fermi level it is lowest (0.34) at −1.40 eV."]}, "run_times": {"this_property": ["Our DFT code, r²SCAN single point with density of states (12 atoms, 243 k-points, 1,280-point k-mesh for the density of states, spin-polarised): 43 s on 16 vCPUs (AMD EPYC)."]}}